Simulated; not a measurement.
{"material": "amorphous SiO₂/largely crystalline HfO₂ with an oxide layer of 75% Be and 25% Ti", "family": "dipole layers between amorphous silica and largely crystalline hafnia", "design": {"dopant": "Ti", "codopant": "Be", "share": 75}, "added_cations_1e14_per_cm2": {"Be": 5.44, "Ti": 1.81}, "method": "Learned potentials made this structure. NEP89 quenched the two films, and PET-MAD relaxed them, and then, with every mass set to 25 u, melted the middle of the stack at 5000 K, held it at 3200 K for 4.5 ps, cooled it to 1400 K in 9 ps and then to 100 K, and relaxed it. r²SCAN at 500 eV (PAW, Γ point, dipole correction) then relaxed it for up to 12 steps, towards 0.12 eV/Å. Atoms tagged 0 stayed where the potentials put them, and those tagged 2 moved as one body. The undoped stacks' and crystalline oxides' values were calculated beforehand in the DFT code, with the same PAW files. A threshold shift is the vacuum step of a blank, which is the same stack with a layer of HfO₂, less this stack's.", "check_against_measurements": "This method missed its check: for six elements, differences between mean shifts were 0.32 V off, where 0.25 was allowed and predicting no change gives 0.44. That supports a large change's direction, and not its size. The other quantities are unchecked. No measured shift was compared for Be. Measured with Ti alone, in other stacks: about +0.25 V for 1 nm of its oxide (Maeng et al., Applied Physics Letters 96, 082905, 2010).", "limits": "There is no silicon channel, gate metal or fixed charge, and the layer was put at the interface by hand. The potentials have no explicit long-range electrostatics. PET-MAD's energies favour large dipoles more than r²SCAN's do, so it probably exaggerates differences between layers. The slab's free faces can set its gap. The melt's height is fixed by an assumed volume for each oxide, which the added thickness mostly repeats.", "note": "This is one small glass. Its step scatters from glass to glass by 0.6 to 1.2 V, depending on the layer, so only the mean of many is a prediction. A state's shares are as the DFT code divides it among the atoms, and another division would give other shares.", "zero_of_the_shifts": "The blank only adds HfO₂ to HfO₂, which should shift nothing, yet its vacuum step lies 0.26 ± 0.05 V from that of the stack with no layer, for an unknown cause. So the zero of these shifts is unsure by about that much, and those from the blank were mostly more negative than the measured ones.", "threshold_shift_of_all_cells_V": {"mean": 0.125, "standard_error": 0.074, "cells": 128, "mean_from_the_stack_with_no_layer": 0.389}, "r2SCAN": {"vacuum_step_hafnia_less_silica_eV": -1.612, "slab_gap_eV": 3.315, "highest_filled_state_shares": {"O": 0.95, "Si": 0.0, "Hf": 0.05, "Ti": 0.0, "Be": 0.0}, "lowest_empty_state_shares": {"O": 0.23, "Si": 0.0, "Hf": 0.03, "Ti": 0.73, "Be": 0.01}, "threshold_shift_V": 0.247, "largest_force_left_eV_per_angstrom": 0.105, "dopants": {"Be": {"effective_coordination_number": 3.23, "oxygen_bond_angstrom": 1.586, "share_of_its_oxygens_on_Si": 0.35, "share_of_its_oxygens_on_Hf": 0.59}, "Ti": {"effective_coordination_number": 3.8, "oxygen_bond_angstrom": 1.83, "share_of_its_oxygens_on_Si": 0.25, "share_of_its_oxygens_on_Hf": 0.5}}, "Si_O_Si_bridges": 43, "oxygens_on_one_Si": 10, "O_O_bonds": 0}, "structure_from_the_learned_potentials": {"cell_angstrom": [10.5, 10.5, 28.0], "elements": "O O O O O Si Si O Si Si Si Si O O O O O O Si O O O Si O Si Si O Si Si O O O O O O Si O O O O Si O O O O Si Si Si O O O Si Si Si O O O O O O O Si O O O Si O O Si Si O O Hf O O O Hf Hf O O O O Hf O O Hf O O Hf O Hf O O O Hf O O O O O Hf Hf O O O O O O O Hf O O O O O O O Hf Hf Hf Hf O O O O O Hf O O Hf Hf O O Hf Hf O O Hf Hf O Hf Hf O O Ti Be O Be Be Ti O Be O O O O Be O O O O Be", "tags": "000111011101001011000011101100111010001100010100101011000010011110001111122112112121112111222211122221122222211211121122211122222212112112111221111111111111111111", "positions_angstrom": [[0.65, 7.372, 8.665], [7.923, 1.244, 8.894], [8.606, 9.774, 5.88], [0.556, 5.484, 13.077], [4.166, 7.358, 10.334], [8.11, 6.434, 9.937], [7.054, 9.508, 6.323], [6.976, 6.008, 10.998], [8.09, 2.796, 9.227], [6.178, 4.569, 11.089], [3.577, 5.791, 7.255], [3.877, 8.516, 11.454], [9.646, 9.429, 8.188], [1.666, 3.479, 5.328], [8.931, 7.806, 10.186], [0.365, 2.667, 7.427], [0.873, 4.015, 10.964], [2.661, 5.704, 11.436], [6.63, 6.561, 7.058], [2.725, 1.775, 6.95], [2.504, 6.864, 6.656], [7.392, 6.573, 8.503], [2.801, 1.8, 12.54], [1.677, 1.213, 11.472], [7.453, 0.836, 13.789], [6.426, 0.661, 8.631], [5.594, 0.57, 9.966], [9.793, 3.976, 10.899], [10.016, 9.482, 6.62], [9.395, 3.806, 5.556], [9.454, 2.674, 10.074], [9.255, 5.282, 10.106], [5.151, 9.431, 11.882], [0.58, 0.2, 6.437], [6.804, 0.847, 12.326], [1.262, 1.297, 7.44], [8.175, 3.65, 7.869], [7.003, 2.709, 5.629], [6.979, 3.435, 10.222], [4.799, 4.76, 10.267], [0.353, 3.848, 6.28], [1.536, 0.612, 8.868], [5.041, 6.431, 7.347], [4.28, 1.584, 11.901], [3.737, 4.37, 6.51], [3.654, 7.079, 14.258], [5.783, 1.675, 5.939], [3.136, 2.977, 5.945], [9.879, 3.986, 15.049], [4.432, 2.27, 5.212], [2.891, 9.558, 10.698], [7.929, 3.869, 6.282], [3.61, 5.831, 10.135], [1.616, 0.007, 10.382], [6.676, 9.743, 7.896], [6.801, 7.912, 6.154], [5.627, 1.62, 7.573], [6.175, 0.134, 5.497], [3.581, 8.072, 15.536], [0.434, 5.36, 6.897], [0.163, 8.031, 6.203], [10.172, 8.496, 9.397], [0.37, 9.46, 10.493], [5.972, 4.17, 12.61], [3.402, 7.884, 12.869], [0.928, 6.899, 7.109], [2.892, 5.455, 8.687], [7.207, 5.324, 6.172], [5.421, 0.499, 11.557], [1.705, 4.667, 12.176], [2.482, 3.4, 12.831], [1.312, 4.392, 16.636], [0.006, 2.824, 16.828], [1.516, 0.137, 20.776], [10.261, 8.242, 22.786], [6.683, 10.085, 17.3], [6.74, 7.98, 17.608], [3.264, 1.554, 21.259], [8.887, 1.655, 13.866], [10.231, 1.13, 18.977], [6.765, 0.184, 22.73], [3.376, 1.404, 19.239], [10.262, 6.802, 21.262], [8.473, 2.067, 16.991], [5.054, 6.214, 14.247], [8.434, 5.172, 18.717], [5.012, 7.917, 20.972], [1.235, 8.957, 18.22], [1.642, 0.404, 18.638], [3.244, 10.175, 17.473], [5.013, 9.39, 22.361], [8.524, 5.388, 20.776], [3.263, 0.185, 22.732], [8.51, 7.914, 20.974], [0.746, 5.696, 15.239], [1.389, 6.778, 17.011], [5.212, 6.387, 17.051], [6.759, 8.243, 22.788], [5.013, 2.668, 20.969], [6.764, 5.433, 22.731], [5.013, 4.14, 22.359], [1.51, 5.301, 18.517], [8.451, 8.768, 18.533], [10.266, 5.434, 22.736], [3.263, 5.435, 22.734], [3.264, 8.244, 22.786], [8.524, 0.137, 20.776], [1.515, 5.387, 20.777], [10.265, 0.182, 22.734], [10.077, 7.962, 17.512], [3.337, 4.091, 18.464], [8.514, 2.666, 20.974], [3.187, 6.607, 19.021], [9.605, 9.925, 16.695], [9.936, 7.405, 15.404], [1.512, 7.915, 20.975], [8.507, 6.5, 17.323], [3.144, 8.158, 17.461], [3.262, 6.805, 21.261], [6.761, 6.804, 21.262], [1.514, 9.39, 22.361], [4.956, 8.65, 18.387], [6.713, 6.568, 19.198], [10.122, 4.078, 18.482], [5.018, 0.141, 20.775], [10.265, 2.993, 22.783], [8.514, 9.389, 22.361], [6.762, 2.994, 22.785], [1.516, 2.665, 20.972], [1.516, 4.139, 22.361], [8.389, 0.33, 18.382], [3.266, 2.993, 22.785], [6.511, 1.47, 14.911], [5.003, 5.237, 18.663], [6.762, 1.556, 21.26], [10.348, 6.592, 19.139], [6.711, 4.134, 18.182], [8.517, 4.139, 22.36], [5.052, 0.248, 18.45], [6.763, 1.278, 19.168], [6.528, 2.723, 16.477], [10.265, 1.552, 21.259], [5.014, 5.39, 20.774], [4.819, 2.069, 17.283], [8.363, 7.85, 14.48], [5.685, 4.773, 13.93], [6.242, 4.424, 15.385], [5.882, 6.075, 15.641], [9.487, 5.467, 12.92], [9.821, 0.126, 15.005], [8.56, 6.615, 13.272], [3.318, 2.55, 17.976], [6.96, 7.451, 15.552], [8.122, 9.812, 14.148], [0.546, 1.469, 15.389], [2.782, 1.021, 13.915], [1.592, 0.541, 14.604], [2.521, 5.95, 14.486], [0.658, 9.803, 14.294], [1.779, 2.098, 17.549], [9.147, 3.998, 12.438], [9.316, 3.166, 13.832]]}, "structure_after_r2SCAN": {"cell_angstrom": [10.5, 10.5, 28.0], "elements": "O O O O O Si Si O Si Si Si Si O O O O O O Si O O O Si O Si Si O Si Si O O O O O O Si O O O O Si O O O O Si Si Si O O O Si Si Si O O O O O O O Si O O O Si O O Si Si O O Hf O O O Hf Hf O O O O Hf O O Hf O O Hf O Hf O O O Hf O O O O O Hf Hf O O O O O O O Hf O O O O O O O Hf Hf Hf Hf O O O O O Hf O O Hf Hf O O Hf Hf O O Hf Hf O Hf Hf O O Ti Be O Be Be Ti O Be O O O O Be O O O O Be", "tags": "000111011101001011000011101100111010001100010100101011000010011110001111122112112121112111222211122221122222211211121122211122222212112112111221111111111111111111", "positions_angstrom": [[0.65, 7.372, 8.665], [7.923, 1.244, 8.894], [8.606, 9.774, 5.88], [0.676, 5.515, 13.01], [4.218, 7.363, 10.277], [8.141, 6.437, 9.918], [7.054, 9.508, 6.323], [7.039, 5.992, 11.002], [8.125, 2.788, 9.22], [6.223, 4.565, 11.05], [3.577, 5.791, 7.255], [3.922, 8.525, 11.39], [9.646, 9.429, 8.188], [1.666, 3.479, 5.328], [8.942, 7.815, 10.184], [0.365, 2.667, 7.427], [0.955, 4.057, 10.878], [2.82, 5.643, 11.437], [6.63, 6.561, 7.058], [2.725, 1.775, 6.95], [2.504, 6.864, 6.656], [7.392, 6.573, 8.503], [2.867, 1.782, 12.518], [1.726, 1.187, 11.474], [7.569, 0.89, 13.698], [6.426, 0.661, 8.631], [5.58, 0.561, 9.946], [9.872, 4.004, 10.823], [10.016, 9.482, 6.62], [9.395, 3.806, 5.556], [9.514, 2.687, 10.028], [9.305, 5.298, 10.036], [5.183, 9.441, 11.858], [0.58, 0.2, 6.437], [6.875, 0.85, 12.258], [1.262, 1.297, 7.44], [8.175, 3.65, 7.869], [7.003, 2.709, 5.629], [7.037, 3.408, 10.241], [4.9, 4.775, 10.141], [0.353, 3.848, 6.28], [1.536, 0.612, 8.868], [5.041, 6.431, 7.347], [4.341, 1.612, 11.866], [3.737, 4.37, 6.51], [3.768, 7.113, 14.177], [5.783, 1.675, 5.939], [3.136, 2.977, 5.945], [10.004, 4.033, 14.969], [4.432, 2.27, 5.212], [2.929, 9.552, 10.632], [7.929, 3.869, 6.282], [3.688, 5.826, 10.092], [1.642, -0.004, 10.37], [6.676, 9.743, 7.896], [6.801, 7.912, 6.154], [5.627, 1.62, 7.573], [6.175, 0.134, 5.497], [3.699, 8.134, 15.433], [0.434, 5.36, 6.897], [0.163, 8.031, 6.203], [10.184, 8.502, 9.395], [0.396, 9.452, 10.496], [5.953, 4.173, 12.56], [3.431, 7.884, 12.792], [0.928, 6.899, 7.109], [2.892, 5.455, 8.687], [7.207, 5.324, 6.172], [5.464, 0.506, 11.537], [1.79, 4.647, 12.121], [2.486, 3.363, 12.818], [1.451, 4.455, 16.551], [0.172, 2.879, 16.75], [1.702, 0.212, 20.663], [10.446, 8.317, 22.673], [6.86, 10.156, 17.193], [6.911, 8.063, 17.497], [3.449, 1.628, 21.146], [9.002, 1.712, 13.751], [10.41, 1.214, 18.837], [6.95, 0.258, 22.618], [3.557, 1.493, 19.124], [10.447, 6.877, 21.15], [8.63, 2.131, 16.884], [5.198, 6.301, 14.16], [8.607, 5.254, 18.612], [5.197, 7.991, 20.859], [1.402, 9.042, 18.099], [1.828, 0.481, 18.523], [3.421, 10.246, 17.372], [5.198, 9.464, 22.248], [8.709, 5.463, 20.664], [3.448, 0.259, 22.619], [8.695, 7.989, 20.862], [0.884, 5.75, 15.156], [1.55, 6.844, 16.912], [5.378, 6.481, 16.944], [6.944, 8.317, 22.676], [5.198, 2.742, 20.856], [6.95, 5.507, 22.618], [5.198, 4.214, 22.247], [1.681, 5.373, 18.41], [8.622, 8.838, 18.433], [10.451, 5.508, 22.623], [3.448, 5.509, 22.621], [3.449, 8.319, 22.674], [8.709, 0.211, 20.664], [1.7, 5.461, 20.664], [10.45, 0.257, 22.621], [10.247, 8.035, 17.408], [3.512, 4.172, 18.341], [8.698, 2.74, 20.861], [3.368, 6.687, 18.913], [9.748, 9.976, 16.592], [10.093, 7.475, 15.301], [1.698, 7.99, 20.863], [8.686, 6.566, 17.211], [3.306, 8.23, 17.358], [3.447, 6.879, 21.148], [6.946, 6.878, 21.15], [1.698, 9.464, 22.249], [5.128, 8.733, 18.277], [6.892, 6.649, 19.085], [10.287, 4.149, 18.396], [5.203, 0.215, 20.663], [10.45, 3.067, 22.67], [8.699, 9.463, 22.248], [6.946, 3.068, 22.672], [1.701, 2.74, 20.859], [1.701, 4.213, 22.248], [8.558, 0.401, 18.283], [3.45, 3.068, 22.673], [6.655, 1.546, 14.83], [5.175, 5.322, 18.551], [6.947, 1.63, 21.148], [10.518, 6.67, 19.032], [6.882, 4.218, 18.079], [8.702, 4.213, 22.248], [5.226, 0.323, 18.338], [6.939, 1.357, 19.054], [6.693, 2.816, 16.379], [10.45, 1.626, 21.147], [5.199, 5.464, 20.662], [4.989, 2.154, 17.174], [8.532, 7.903, 14.37], [5.79, 4.842, 13.866], [6.406, 4.518, 15.298], [6.045, 6.165, 15.539], [9.616, 5.5, 12.857], [9.933, 0.192, 14.911], [8.696, 6.662, 13.171], [3.502, 2.625, 17.857], [7.132, 7.524, 15.449], [8.24, 9.876, 14.077], [0.673, 1.516, 15.293], [2.916, 0.99, 13.885], [1.694, 0.554, 14.544], [2.672, 5.956, 14.438], [0.741, 9.85, 14.175], [1.971, 2.161, 17.418], [9.255, 4.044, 12.374], [9.435, 3.216, 13.759]]}, "run_times": ["melt and quench of 2 cells with the learned potential PET-MAD, 64 runs (162 atoms): 3,351 to 7,059 s each on 4 vCPUs (AMD EPYC).", "r²SCAN relaxation, 128 runs (162 atoms): 124 to 1,234 s each on 16 vCPUs (AMD EPYC, Intel Xeon).", "HSE06 single point, 4 runs (162 atoms): 381 to 1,154 s each on 16 vCPUs (AMD EPYC, Intel Xeon)."]}